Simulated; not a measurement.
{"formula": "CaAl2O4", "space_group": "P2_1", "property": "orbital make-up of the electronic states", "method": {"name": "r²SCAN, with Löwdin's projections of the states", "program": "our DFT code", "known_error": "In our tests on 61 crystals, our DFT code and VASP agreed within 0.05 eV on a centre and 1 point on a share nine times in ten, but another choice of orbitals often changes a share by 10 to 60% of itself, and typically moves a centre by 0.1 eV, or by 0.3 for an early metal's d and 0.7 for a metal's p."}, "notes": ["Our DFT code projects the states on free atoms' orbitals, made orthogonal by Löwdin's method, and our own script averages over energy, so counts and shares are approximate.", "A shell's centre is the mean energy of the middle 80% of its filled states, over all its element's atoms, and its marks are the means around their 10% and 90% points. Its count includes its share of the bonds, so a formally empty shell has one too.", "What a shell has below the lowest energy that is counted, as in the 2s bands of N, O and F, is left out, so its count can be short.", "Energies are from the valence-band top, and states are counted down to −12 eV. A shell may have gaps between its marks, so its centre is a mean and needn't be a level. Weight in a distant band can pull a mark far out, and the centre too.", "The shares of the highest filled and the lowest empty state are means over any states that are degenerate with them. Those within 0.3 eV can differ, since a flatter band nearby can outweigh that state.", "The empty d shell of Ca is projected on for the shares, and not for the counts.", "The d shell of Ca is wide enough to take in part of the neighbours' states, so its weight in the filled states can be too high.", "The remaining notes are on the crystal's structure and ground state.", "The gap in r²SCAN is typically 20 to 30% too narrow, by our tests."], "caution": "Some of these results are doubtful; see the notes after them.", "values": {"filled_shells": {"Al 3p": {"electrons_per_atom": 0.7, "centre_eV": -2.88, "lower_mark_eV": -4.2, "upper_mark_eV": -1.4}, "O 2p": {"electrons_per_atom": 5.3, "centre_eV": -1.87, "lower_mark_eV": -4.1, "upper_mark_eV": -0.4}}, "shares_within_0.3_eV_of_the_valence_band_top_percent": {"O 2p": 96, "Ca 3d": 2, "Al 3p": 1, "the rest": 2}, "shares_within_0.3_eV_of_the_conduction_band_bottom_percent": {"Al 3p": 4, "Ca 3d": 4, "O 2p": 3, "the rest": 89}, "shares_of_the_highest_filled_state_percent": {"O 2p": 97, "Ca 3d": 1, "Al 3p": 1, "the rest": 1}, "shares_of_the_lowest_empty_state_percent": {"Ca 3d": 3, "Al 3p": 3, "O 2p": 1, "the rest": 93}}, "structure": {"cell": {"a": 5.072, "b": 8.63, "c": 8.19, "beta": 94.89}, "sites": [["Ca", "2a", 0.2027, 0, 0.0306], ["Ca", "2a", 0.2625, 0.0062, 0.4693], ["Al", "2a", 0.1997, 0.6792, 0.3208], ["Al", "2a", 0.2105, 0.683, 0.7125], ["Al", "2a", 0.2857, 0.343, 0.8149], ["Al", "2a", 0.2817, 0.3528, 0.2034], ["O", "2a", 0.0591, 0.8145, 0.8369], ["O", "2a", 0.08, 0.4966, 0.7399], ["O", "2a", 0.0911, 0.1743, 0.8142], ["O", "2a", 0.0943, 0.7347, 0.5117], ["O", "2a", 0.3624, 0.5008, 0.3451], ["O", "2a", 0.3806, 0.4105, 0.0135], ["O", "2a", 0.4155, 0.8289, 0.2747], ["O", "2a", 0.4406, 0.1765, 0.2632]], "relaxed_in": "r²SCAN", "starting_structure": "a guess, made by putting other elements into another crystal's structure, and relaxing or resizing it with learned potentials"}, "ground_state": {"method": "r²SCAN", "program": "our DFT code", "energy_above_hull_meV_per_atom": 15, "magnetic_order": "none"}, "notes_on_the_results": {"notes": ["The rest of the states lies in shells that aren't named, such as most elements' outer s, or in no orbital, as between the atoms. At the conduction-band bottom it is so large that the named shells are a poor description. Most metals' empty p shells aren't projected on, so their neighbours' counts and shares take in part of that weight.", "The remaining notes are on the crystal's structure and ground state.", "The crystal lies 15 meV per atom above another structure of this formula, one from the Materials Project in space group P2_1/m."]}, "run_times": {"this_property": ["Our DFT code, r²SCAN single point with density of states, 2 runs (28 atoms, 45 k-points, 539-point k-mesh for the density of states): 70 to 71 s each on 16 vCPUs (AMD EPYC).", "Of these, the runs added for the analysis of the shells (methods run: r²SCAN) used 19 vCPU-minutes.", "Of these, the runs added for the analysis of the band edges (methods run: r²SCAN) used 19 vCPU-minutes.", "A calculation may also rest on runs that weren't added for it."]}}